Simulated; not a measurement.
{"fragment": "SiHI2", "formula": "SiHI2", "covered_by": "Si*, 18 in the cell, or 15.6 a nm²", "face": "NiSi₂(111)", "about": "Part of a network of reactions for the thermal atomic layer deposition of NiSi2 on itself. The slab was cut from the crystal at rev-vdW-DF2's lattice (a = 5.437 Å), and is 10.9 Å thick, with its lowest 50% of atoms held and Si outermost. In rev-vdW-DF2 it had the lowest surface energy of 18 endings of 9 low-index faces that aren't polar, each in its smallest cell, at chemical potentials midway between those of the film's equilibria with its two neighbouring solids. In rev-vdW-DF2's tests of this slab with Cl, CO and an adatom, a finer k-mesh than the energies' moved an energy of adsorption by up to 0.02 eV (2.5%), a wider cell (where the site was the same) by 0.009 eV (1.1%), and more held layers by 0.01 eV (1.2%), where the percentages are of those energies' mean size.", "method": "Plane-wave PAW DFT in our DFT code. rev-vdW-DF2 made the structures and vibrations, from starts that learned potentials proposed, and r²SCAN+rVV10, optB88-vdW and RPBE are single points on those structures. optB88-vdW is close kin to rev-vdW-DF2, so their agreement shows little. RPBE has no dispersion, so it binds large fragments too weakly, to the slab and to each other. A star marks what is adsorbed. Energies are electronic, with no zero-point energy unless they say so. PET-MAD ran with D3 dispersion. The slab is Ni36Si72, with its lowest 54 atoms held, in a cell of 1.15 nm² by 30 Å, with a dipole correction. Its k-mesh is 2×2 shifted for structures and 3×3 shifted for energies, which are extrapolated from a Gaussian smearing of 0.2 eV. Each energy had a search for lower electronic states. rev-vdW-DF2's also tested for a magnet, and the other methods have spin only where it found one. In a bond or a structure the slab's atoms are marked (s) and the layer's (l), and z is from the slab's highest atom under the layer alone. Atoms count as bonded within 1.22 times the sum of their covalent radii plus 0.1 Å, and hollows of different stacking aren't told apart. Wavenumbers are with the slab held still, so by the reduced mass the stretch of a bond to one of its atoms is too low, by up to about half where that atom is much the lighter. The layer is held still too, so the stretch of a heavy atom's bond to one of its light atoms can be several times too low. The layer serves as the surface. Its atoms stay near their places in the lowest arrangement found in which all touch the slab, and none of the slab's moves by over about 1.8 Å. Each energy is taken against that layer alone. Whatever the equation names is added to the whole layer. Whether such a layer would form, or last at a process's temperature, isn't tested here.", "the_layer_alone_in_rev-vdW-DF2": {"copies_by_their_bonds": {"Si to 1 Ni and 3 Si": 9, "Si to 1 Si": 9}, "contacts_of_bonding_length_between_copies": {"Si–Si": 27}}, "known_errors": ["Against 9 binding energies of H, O and small molecules on Ru, Rh and Ir, derived from measurements, the mean absolute error was 0.33 eV (29% of the mean size) in rev-vdW-DF2, 0.49 (43%) in r²SCAN+rVV10, 0.33 (29%) in optB88-vdW and 0.29 (25%) in RPBE. In rev-vdW-DF2, all of them were too strong. RPBE's error is mostly that of NH₃ and two alkanes, which it binds too weakly or not at all. In rev-vdW-DF2, 7 differences between them of over 0.2 eV (0.61 on average) were 25% off, and 100% had the right sign. So rev-vdW-DF2 missed our pass mark (0.2 eV and 25%, with differences under 50% off and 85% right in sign). Trends between faces are barely tested. No measured case had a halogen, a precursor or a large ligand, or was on Mo or a compound.", "That check is of clean faces. Among spectators only two values were checked, water's binding among O on Ru and CO's barrier to burning among O on Rh (with 0.44 of a layer, against the measured 0.5), and the mean absolute error was 0.18 eV (20% of the mean size) in rev-vdW-DF2, 0.33 (37%) in r²SCAN+rVV10, 0.18 (21%) in optB88-vdW and 0.27 (30%) in RPBE. These are too few for a pass.", "A lower arrangement may exist. A fragment that is no step's reactant has seldom had such a start.", "Of 161 random states and tops on covered faces, a search twice as long from another seed found one lower by over 0.1 eV for 29 (18%), by 1.12 eV at most, and only a higher one for 25. It found one for 1 of the 2 that had none.", "In 14 random cases with no spin in the narrower cells, VASP's r²SCAN+rVV10 gave the saddles' heights over their two ends within 0.008 eV of this program's on average (1.0% of their mean size), and 0.04 eV at worst."], "search": "The learned potential PET-MAD relaxed 112 starts, and then 64 changes to the lowest. Another learned potential relaxed the lowest again, with more starts. DFT relaxed 3 of the proposed structures.", "reaction": "2 HI(g) + SiH4(g) → SiHI2* + 2.5 H2(g)", "its_energy_eV": {"covered": {"rev-vdW-DF2": -2.68, "r²SCAN+rVV10": -2.81, "optB88-vdW": -2.99, "RPBE": -1.76, "range": "1.23 eV, 48% of their mean size (0.31 eV without RPBE)", "signs": "agree"}, "clean": {"rev-vdW-DF2": -2.48, "r²SCAN+rVV10": -2.6, "optB88-vdW": -2.58, "RPBE": -1.54}}, "rise_from_the_clean_face_eV": {"rev-vdW-DF2": -0.2, "r²SCAN+rVV10": -0.21, "optB88-vdW": -0.41, "RPBE": -0.23, "range": "0.21 eV, 80% of their mean size (0.21 eV without RPBE)", "signs": "agree"}, "in_rev-vdW-DF2": {"bonded": "Si to 1 Si", "bonded_on_the_clean_face": "Si to 1 Si", "bonds_to_the_slab_Å": {"Si2–Si(l)": [2.35]}, "own_bonds_Å": {"I1–Si2": 2.48, "Si2–H3": 1.49, "Si2–I4": 2.48}, "bader_charge_e": -0.13, "bader_charges_e": {"I1": -0.47, "Si2": 1.43, "H3": -0.61, "I4": -0.47}, "work_function_eV": {"the_layer_alone": 4.77, "with_it": 4.52}, "wavenumbers_cm-1": "5 17 19 47 58 92 260 340 356 636 667 2145", "structure_Å": "I1 0.00 0.00 5.78; Si2 -2.20 1.03 5.29; H3 -3.19 0.43 6.22; I4 -2.16 3.48 5.74; Si(l) -2.55 0.80 2.98"}, "doubts": ["Some of these results are doubtful; see the notes after them."], "notes_on_the_results": {"doubts": ["SiHI2* moves an atom of the slab or the layer by 1.31 Å, so it doesn't simply lie on the face as that was cut."]}, "run_times": ["a search for a fragment's layers with the learned potential PET-MAD (129 atoms): 3,088 s on 16 vCPUs (AMD EPYC).", "anneals by molecular dynamics, and relaxations with a learned potential, and not DFT (126 atoms): 99 s on one shared H100.", "relaxations with a learned potential, and not DFT, 2 runs (126 to 130 atoms): 1 to 8 s each on one shared H100.", "rev-vdW-DF2 relaxation of a slab in our DFT code, 5 runs (126 to 130 atoms): 89 to 213 s each on 16 vCPUs (AMD EPYC, Intel Xeon).", "rev-vdW-DF2 single point on a slab in our DFT code, with a search for lower electronic states, 4 runs (126 to 130 atoms): 62 to 525 s each on 16 vCPUs (AMD EPYC, Intel Xeon).", "a search for a fragment's poses with the learned potential PET-MAD (130 atoms): 593 s on 16 vCPUs (Intel Xeon).", "r²SCAN+rVV10 single point on a slab in our DFT code, with a search for lower electronic states, 2 runs (126 to 130 atoms): 213 to 443 s each on 16 vCPUs (AMD EPYC, Intel Xeon).", "optB88-vdW single point on a slab in our DFT code, with a search for lower electronic states, 2 runs (126 to 130 atoms): 106 to 143 s each on 16 vCPUs (Intel Xeon).", "RPBE single point on a slab in our DFT code, with a search for lower electronic states, 2 runs (126 to 130 atoms): 53 to 121 s each on 16 vCPUs (AMD EPYC, Intel Xeon).", "rev-vdW-DF2 force constants of an adsorbate by finite differences in our DFT code (130 atoms): 380 s on 16 vCPUs (AMD EPYC)."]}